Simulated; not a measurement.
{"formula": "Sr6Fe(CN2)2N3", "space_group": "P2_12_12", "property": "magnetic ground state among collinear orders", "method": {"name": "r²SCAN", "program": "dft", "known_error": "On insulators without a U in our tests, it told rightly whether a magnet has a net moment or is an antiferromagnet in 124 of 135, missed measured ordered moments by 0.4 μB on average, and gave an order to 9 of 22 that really have none."}, "notes": ["The moments are spins alone, and a site's is that within a sphere whose radius is about 0.4 of its atom's shortest bond.", "A label such as N3 counts that element's sites, in the structure's order."], "caution": "Some of these results are doubtful; see the notes after them.", "values": {"magnetic_order": "antiferromagnetic", "kind_of_order_is_decided_in_this_method": false, "net_moment_μB_per_formula_unit": 0.0, "site_moments_μB": {"Fe": [2.45, -2.45], "N3": [0.07, -0.07]}, "list_of_orders": [{"order": "the ground state's order (spins opposed in none of the Fe–Fe pairs at 3.85 Å and half at 8.88 Å)", "energy_meV_per_magnetic_atom": -295}, {"order": "spins opposed in all of the Fe–Fe pairs at 3.85 Å and none at 8.88 Å", "energy_meV_per_magnetic_atom": -291}, {"order": "spins opposed in all of the Fe–Fe pairs at 3.85 Å and half at 8.88 Å", "energy_meV_per_magnetic_atom": -291}, {"order": "spins opposed in all of the Fe–Fe pairs at 3.85 Å and all at 8.88 Å", "energy_meV_per_magnetic_atom": -291}, {"order": "parallel spins", "energy_meV_per_magnetic_atom": 0}]}, "structure": {"cell": {"a": 9.909, "b": 14.724, "c": 3.851}, "sites": [["Sr", "4c", 0.0712, 0.3903, 0.4456], ["Sr", "4c", 0.099, 0.8333, 0.9861], ["Sr", "4c", 0.244, 0.5572, 0.9458], ["Fe", "2a", 0, 0, 0.5183], ["C", "4c", 0.2266, 0.2195, 0.6795], ["N", "2b", 0, 0.5, 0.9383], ["N", "4c", 0.1333, 0.2484, 0.8591], ["N", "4c", 0.1681, 0.9448, 0.5224], ["N", "4c", 0.1712, 0.6922, 0.4712]], "relaxed_in": "r²SCAN", "starting_structure": "a measured one from the Crystallography Open Database"}, "ground_state": {"method": "r²SCAN", "program": "dft", "energy_above_hull_meV_per_atom": 0}, "notes_on_the_results": {"notes": ["By their coarse meshes of k-points, the list's energies can be several meV off.", "The magnetic order is undecided, since the states that were compared may fill their orbitals differently. The values are for the one that ends lowest. Spins are parallel out to 7.70 Å, and opposed in half of the Fe–Fe pairs at 8.88 Å and in half at 9.62 Å. The spins form (100) layers 5.0 Å apart, two up and two down.", "This is the lowest state found from seven collinear starts. The list's distances and energies, per Fe, are from rougher runs with fewer k-points, on the structure relaxed from parallel spins. With the two compared states relaxed and with the full k-points, this state lies 49 meV per Fe below parallel spins. The list leaves out further states, from −241 up.", "Started afresh as the opposed orders were, parallel spins lie at −241 meV per Fe too, with another filling of the orbitals. So the differences from parallel spins in the list aren't couplings of the spins, and the order is in doubt.", "Without a U, the gap in r²SCAN of a compound with moments on an open d shell can be several times too narrow."]}}